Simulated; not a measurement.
{"formula": "Ag2CdGeTe4", "space_group": "I-4", "property": "spin–orbit splittings at the band edges", "method": {"name": "r²SCAN with spin–orbit coupling", "program": "dft", "known_error": "In our tests on 11 semiconductors with no atom heavier than tellurium, r²SCAN's split-off energies were typically 5% under the measured ones (in Carrier and Wei, arXiv:cond-mat/0403409), while its gaps are usually too narrow, and its spin splittings have had only one test against measurement (Sakano et al., arXiv:1205.3005)."}, "notes": ["The bands, and so the gap, were made self-consistent with spin–orbit coupling, with no atom moved.", "The remaining notes are on the crystal's structure and ground state.", "The ground state's two gaps alone don't show whether spin–orbit coupling has inverted the bands.", "r²SCAN+rVV10 puts Cu's and Ag's filled d levels too high, so such a compound's gap is typically 0.6 to 1.1 eV too narrow, and can close.", "With spin–orbit coupling a gap in r²SCAN+rVV10 is usually too narrow, unless the bands are inverted, so it needn't be nearer the real one than the gap without."], "caution": "Some of these results are doubtful; see the notes after them.", "values": {"r²SCAN_gap_without_the_coupling_eV": 0.38, "r²SCAN_gap_with_the_coupling_eV": 0.19, "valence_top_at": "Γ", "conduction_bottom_at": "Γ", "valence_spin_splitting_meV": 0, "valence_spin_splitting_coefficient_α_eV_Å": 0.26, "conduction_spin_splitting_meV": 0, "conduction_spin_splitting_coefficient_α_eV_Å": 0.29}, "structure": {"cell": {"a": 6.387, "c": 12.422}, "sites": [["Ag", "2a", 0, 0, 0], ["Ag", "2c", 0, 0.5, 0.25], ["Cd", "2b", 0, 0, 0.5], ["Ge", "2d", 0, 0.5, 0.75], ["Te", "8g", 0.2334, 0.2579, 0.8699]], "relaxed_in": "r²SCAN+rVV10", "starting_structure": "a calculated one, made by putting other elements into a structure from the Materials Project or the Crystallography Open Database and relaxing it with the learned potential PET-OMat"}, "ground_state": {"method": "r²SCAN+rVV10", "program": "dft", "energy_above_hull_meV_per_atom": 6, "magnetic_order": "none"}, "notes_on_the_results": {"notes": ["In so narrow a gap the coupling may have inverted the bands, which this calculation doesn't check.", "r²SCAN's gap with the coupling, 0.19 eV, is well under HSE06's with spin–orbit coupling, 0.57, which can make the spin splittings many times too large.", "Without the coupling, the valence edge at Γ has three levels within 73 meV. With it, the second pair of levels there lies 50 meV lower than the first, and the third 693 meV lower. The closest fit to one threefold level has a split-off energy of 665 meV. That doesn't count as a value, since the coupling may have carried them past the other edge.", "Without the coupling, the conduction edge isn't a threefold level that lies clear of the other bands, so it gets no split-off energy.", "Spins at the valence edge: the band's two branches lie within 1 meV of each other. Near Γ they part by 2αk, with a linear coefficient α of 0.26 eV Å across [0 0 1] and next to nothing along it. The spins turn the opposite way to k as k goes round the point, in Dresselhaus's pattern. Their component along any one axis makes up at most 50% of their squared length, with each direction of k weighted by its splitting squared. By the same measure, Rashba's pattern makes up 0%.", "Spins at the conduction edge: the band's two branches lie within 1 meV of each other. Near Γ they part by 2αk, with a linear coefficient α of 0.29 eV Å across [0 0 1] and next to nothing along it. The spins turn the opposite way to k as k goes round the point, in Dresselhaus's pattern. Their component along any one axis makes up at most 50% of their squared length, with each direction of k weighted by its splitting squared. By the same measure, Rashba's pattern makes up 0%."]}, "run_times": {"this_property": ["r²SCAN single point, 2 runs (8 atoms): 9 s (36 k-points) and 17 s (144 k-points) on 4 vCPUs (AMD EPYC).", "r²SCAN single point with band energies, 3 runs (8 atoms, 5×5×5 k-mesh): from 14 s (bands at 3 k-points) to 35 s (bands at 80 k-points) on 4 vCPUs (AMD EPYC), summing to 65 s.", "r²SCAN+SOC single point with band energies (8 atoms, 75 k-points, with a search for the band edges over many further k-points): 24 s on 16 vCPUs (AMD EPYC).", "Together these used 12 vCPU-minutes."]}}